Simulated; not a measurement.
{"formula": "C11H13N3O3", "space_group": "P2_1", "property": "refractive index and optical absorption", "method": {"name": "r²SCAN+rVV10 by independent particles, moved to HSE06's gap, without excitons, local fields, phonons or spin–orbit coupling", "program": "dft", "known_error": "In our tests on three crystals of molecules or rare-gas atoms the refractive index was 6 to 9% too high, partly because their relaxed cells are denser than the measured ones."}, "notes": ["Local fields, which are strong in a molecule or a molecular ion, would lower the index most along its bonds, and can halve the birefringence, though they hardly changed a carbonate's.", "The onsets rest on HSE06's gap, which is too narrow in such crystals, and leave out excitons, which lower a real edge and so take back much of that error, or reverse it. In our two tests, that gap lay 0.3 and 0.4 eV above the measured edge of absorption.", "The remaining notes are on the crystal's structure and ground state.", "In a crystal of molecules, the gap in r²SCAN+rVV10 was typically 35 to 45% narrower than by G₀W₀ in our tests."], "values": {"refractive_index_at_long_wavelengths": 1.79, "electronic_permittivity": 3.19, "refractive_index_at_589_nm": 1.85, "refractive_index_at_589_nm_by_polarisation": {"nearly perpendicular to the bc plane": 1.58, "along b": 1.93, "at 7° from c": 2.0}, "birefringence_at_long_wavelengths": 0.347, "birefringence_at_589_nm": 0.415, "abbe_number": 17, "onset_of_direct_absorption_at_1_per_μm_eV": 4.02, "onset_above_band_gap_eV": 0.19, "onset_of_direct_absorption_at_10_per_μm_eV": 4.02, "direct_absorption_at_589_nm_per_μm": 0, "efficiency_of_an_ideal_solar_cell_0.5_μm_thick_by_direct_absorption_percent": 0.0}, "structure": {"cell": {"a": 3.845, "b": 13.764, "c": 10.235, "beta": 93.92}, "sites": [["C", "2a", 0.0122, 0, 0.3929], ["C", "2a", 0.0806, 0.0818, 0.3201], ["C", "2a", 0.1407, 0.334, 0.0987], ["C", "2a", 0.1623, 0.4267, 0.1515], ["C", "2a", 0.2138, 0.8996, 0.2375], ["C", "2a", 0.2225, 0.0716, 0.1987], ["C", "2a", 0.2928, 0.2562, 0.1697], ["C", "2a", 0.2919, 0.1563, 0.116], ["C", "2a", 0.2932, 0.9767, 0.1585], ["C", "2a", 0.4511, 0.2769, 0.2934], ["C", "2a", 0.4611, 0.3718, 0.3381], ["H", "2a", -0.011, 0.2935, 0.5811], ["H", "2a", 0.0064, 0.3221, 0.004], ["H", "2a", 0.0262, 0.1522, 0.3606], ["H", "2a", 0.0478, 0.4886, 0.0984], ["H", "2a", 0.0969, 0.5075, 0.5124], ["H", "2a", 0.1861, 0.1926, 0.5994], ["H", "2a", 0.2658, 0.8257, 0.2077], ["H", "2a", 0.2949, 0.6676, 0.3558], ["H", "2a", 0.4185, 0.5647, 0.2994], ["H", "2a", 0.4129, 0.9637, 0.0674], ["H", "2a", 0.4127, 0.8887, 0.5665], ["H", "2a", 0.4307, 0.7209, 0.6443], ["H", "2a", 0.4699, 0.1795, 0.8326], ["O", "2a", 0.0201, 0.7238, 0.4441], ["O", "2a", 0.4273, 0.211, 0.9193], ["O", "2a", 0.4785, 0.6356, 0.3064], ["N", "2a", 0.0742, 0.9097, 0.3532], ["N", "2a", 0.3231, 0.4462, 0.2688], ["N", "2a", 0.354, 0.1347, 0.9965]], "relaxed_in": "r²SCAN+rVV10", "starting_structure": "a measured one from the Crystallography Open Database"}, "ground_state": {"method": "r²SCAN+rVV10", "program": "dft", "energy_above_hull_meV_per_atom": 243, "magnetic_order": "none"}, "notes_on_the_results": {"notes": ["Every transition is moved up by 0.86 eV, which makes the least direct gap 4.02 eV, as in HSE06. The band gap in HSE06 is 3.83 eV, and without phonons nothing is absorbed between the two.", "The transition across r²SCAN+rVV10's least direct gap, at Γ, is weak: its Kane energy 2|p|²/m is 0.03 eV, as a mean over polarisations. The first transition at that point whose mean Kane energy is 1 eV or more lies 0.04 eV higher. But absorption is strong just above that gap, so the transition across the least direct gap doesn't describe the edge.", "Up to 11 eV, the mean ε₂, smoothed by 0.1 eV, has 5 peaks, of which the lowest in energy and the most prominent are 4.7 at 4.1 eV, 3.8 at 4.9 eV, 4.5 at 5.7 eV and 3.1 at 6.3 eV.", "The remaining notes are on the crystal's structure and ground state.", "Its volume ends 6% smaller than in the measured structure from which it began. The calculation leaves out thermal and zero-point expansion."]}, "run_times": {"this_property": ["HSE06 single point with band energies (60 atoms, 20 k-points, bands at 6 k-points): 33 s on 32 vCPUs (Intel Xeon).", "r²SCAN+rVV10 single point with independent-particle optics (60 atoms, 40 k-points, 20-point k-mesh for the optics, 227 bands, k·p interpolation between the k-points): 46 s on 16 vCPUs (Intel Xeon).", "r²SCAN+rVV10 single point with independent-particle optics (60 atoms, 40 k-points, 1 k-point for the optics, 82 empty bands): 40 s on 16 vCPUs (AMD EPYC).", "Together these used 41 vCPU-minutes."]}}